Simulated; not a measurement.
{"formula": "VW14Mo", "space_group": "Cmmm", "property": "optical response and colour of a metal", "method": {"name": "r²SCAN", "program": "dft", "known_error": "In our tests on 21 metals, its reflectance near 633 nm missed the measured one by 4 percentage points in the median, but by 19 to 28 in copper, TiN and AuAl₂, and in an earlier test by 38 in VN."}, "notes": ["The spectrum is that of independent particles, without local fields or spin–orbit coupling. The free electrons' damping isn't calculated, but taken as 0.1 eV. The transitions between bands are smeared by 0.1 eV, and their lifetimes, which would smooth peaks and dips, are left out.", "A reflectance is a flat surface's at normal incidence, and the colour is that of its mirror reflection in daylight. They and ε are means over polarisations. The film is free-standing and has that mean ε, and the sunlight is AM1.5G. The sphere is far smaller than the wavelength, and a value for a range is a mean over photon energy.", "The lowest plasmon is taken as the first energy at which ε₁ rises through zero with an ε₂ under 2, or under 5 if that zero is sharp. The strongest peak of energy loss can lie far higher. Over 8 eV ε₁ often grazes zero, so the plasmon can be many eV wide, and another zero could have counted. Its energy hasn't been tested against measurement."], "values": {"unscreened_plasma_energy_of_free_electrons_eV": 7.04, "least_unscreened_plasma_energy_over_polarisations_eV": 6.97, "polarisation_of_plasmon_and_onset": "none, as they are those of the mean ε", "lowest_plasmon_eV": 15.95, "interband_onset_eV": null, "reflectance_percent": {"450 nm": 52, "550 nm": 55, "633 nm": 57, "650 nm": 57}, "permittivity_at_633_nm": {"ε1": 1.7, "ε2": 26}, "interband_ε2": {"0.5 eV": 16, "0.75 eV": 26, "1 eV": 23, "1.25 eV": 26, "1.5 eV": 27, "2 eV": 25, "3 eV": 21, "5 eV": 21}, "colour_CIELAB": {"L*": 79, "a*": 0, "b*": 3, "C*": 3}, "sunlight_absorbed_by_an_opaque_piece_percent": 38, "daylight_through_a_10_nm_film_percent": 18, "width_of_hyperbolic_range_eV": 0.0, "absorption_of_a_small_sphere_in_water_um2_per_um3": {"400 to 700 nm": 11, "700 to 1350 nm": 4.8}, "mean_interband_ε2_from_800_to_2500_nm": 24}, "structure": {"cell": {"a": 6.313, "b": 8.933, "c": 8.922}, "sites": [["V", "2a", 0, 0, 0], ["W", "2c", 0.5, 0, 0.5], ["W", "2d", 0, 0, 0.5], ["W", "4e", 0.25, 0.25, 0], ["W", "4f", 0.25, 0.25, 0.5], ["W", "8n", 0, 0.2493, 0.2487], ["W", "8o", 0.2488, 0, 0.248], ["Mo", "2b", 0.5, 0, 0]], "relaxed_in": "r²SCAN", "starting_structure": "a calculated one from the Alexandria database"}, "ground_state": {"method": "r²SCAN", "program": "dft", "energy_above_hull_meV_per_atom": 0, "magnetic_order": "none"}, "notes_on_the_results": {"notes": ["The free electrons' plasma energy is 7.04 eV (7.1 along a, 7.1 along b and 7.0 along c). The mean ε₁ first rises through zero at 1.47 eV, but with an ε₂ of 28 that is too damped to count as a plasmon. The lowest zero that is sharp, or has little loss, is the plasmon at 15.95 eV.", "Up to 8 eV, the mean ε₂ of the transitions between bands has local peaks of 27 at 1.7 eV and 25 at 5.5 eV. It is already over 1 at 0.3 eV, the lowest energy that is looked at, so no onset is given. A clear window, in which it stays under 1 just above the plasmon, is looked for only where the plasmon lies under 5 eV.", "The absorption of a small sphere of it in water has no strong, clear peak between 0.5 and 5 eV, but rises to 23 μm² per μm³ by 5 eV. The sphere's plasmon needs ε₁ near −3.5 and a small ε₂."]}, "run_times": {"this_property": ["r²SCAN single point with independent-particle optics (16 atoms, 256 k-points, 274 bands, k·p interpolation between the k-points): 2.8 min on 16 vCPUs (AMD EPYC)."]}}